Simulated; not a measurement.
{"formula": "Fe4CoGa", "space_group": "P4/mmm", "property": "magnetocrystalline anisotropy and orbital moments", "method": {"name": "r²SCAN with spin–orbit coupling, in the projected form, by second variation, summed by tetrahedra", "program": "dft", "known_error": "On 20 ferromagnetic metals in our tests, given their measured structures and orders, it had the measured easy direction for 16 and the anisotropy constant within a factor of two for 10, but another order can reverse its sign. r²SCAN has no unique form for spins that can tilt. On 60 random magnets with small cells, in the DFT code but with smearing, older PAW data and coarser k-meshes, the spin–orbit part in its multicollinear form, which we trust less, differed from the projected form's by a median of 21%, and had the other sign for 6. In the projected form, second variation came within 10% of self-consistent runs for 56 of the 58 of those that had both."}, "notes": ["The anisotropy is for 0 K, and includes the dipolar energy. We haven't tested the orbital moments against measurements.", "An element's sites are numbered as they come in the structure.", "The remaining notes are on the crystal's structure and ground state.", "r²SCAN puts the magnetic metals Cr, Fe and Co too low in energy beside many of their compounds, so one that has been made can seem unstable, most of all where that element is among its competing phases.", "r²SCAN can give a metal moments that are too large, or that the real one lacks, and can choose the wrong order."], "values": {"anisotropy_constant_MJ_per_m3": -1.35, "anisotropy_energy_meV_per_magnetic_atom": -0.12, "easy_plane_at_right_angles_to": "c", "direction_is_clear_of_the_k_point_error": true, "field_that_turns_it_out_of_the_plane_T": 1.7, "spin_magnetisation_T": 2.0, "orbital_moments_μB": {"spins along c": {"Fe1": 0.059, "Fe2": 0.052, "Co": 0.071, "Ga": -0.003}, "spins along a": {"Fe1": 0.08, "Fe2": 0.051, "Co": 0.081, "Ga": -0.002}}}, "structure": {"cell": {"a": 2.957, "c": 8.177}, "sites": [["Fe", "2g", 0, 0, 0.3301], ["Fe", "2h", 0.5, 0.5, 0.1653], ["Co", "1a", 0, 0, 0], ["Ga", "1d", 0.5, 0.5, 0.5]], "relaxed_in": "r²SCAN", "starting_structure": "a calculated one from the Alexandria database"}, "ground_state": {"method": "r²SCAN", "program": "dft", "energy_above_hull_meV_per_atom": 80, "magnetic_order": "ferromagnetic"}, "notes_on_the_results": {"notes": ["Spin–orbit coupling is added to the collinear state by second variation. In r²SCAN the spin moments within atomic spheres are Fe1 2.59, Fe2 2.93, Co 1.96, Ga −0.10 μB. The magnetic atoms are taken to be those of Fe1, Fe2 and Co.", "The spins lie in the plane at right angles to c. Along c they cost 0.121 meV per magnetic atom more, so K = −1.35 MJ/m³, to within about 0.10 from the k-points and how they are summed.", "In meV per magnetic atom, the energy along a less that along c is made of −0.090 from spin–orbit coupling in second variation with smearing, −0.018 from removing the smearing and −0.013 from the dipolar fields between the atoms (without a sample's shape). Half the change in each element's spin–orbit energy is Fe −0.060, Co −0.046, Ga +0.017. That splits what two elements cause together equally between them, and would add up to the first part if second order were exact.", "Orbital moments are means over a site's atoms, projected on orthogonalised (Löwdin) atomic orbitals, in second variation, and positive where parallel to the atom's spin.", "As a magnet it has no easy axis, and so no magnetic hardness.", "The dipolar part is summed over the spin density of the run without spin–orbit coupling. It leaves out each atom's field on itself, taking an atom to be all the points that lie nearest to it.", "In its projected form, r²SCAN sees the spin density only along the direction that is being tested, so a tilt of the spins away from that direction has no exchange field.", "The finest k-mesh has 13,122 points. The directions' energies are summed on it by tetrahedra, which have no smearing but converge more slowly with the k-mesh. The density, the spin and orbital moments and the elements' shares have a Gaussian smearing of 0.1 eV. The PAW data and the cutoff, of 561 eV, are the defaults of the DFT code."]}, "run_times": {"this_property": ["r²SCAN single point (6 atoms, 486 k-points, spin-polarised): 15 s on 4 vCPUs (Intel Xeon).", "NumPy and SciPy, dipolar sum over the spin density: 3 s on 4 vCPUs (Intel Xeon).", "r²SCAN single point with force-theorem magnetic anisotropy, continued from the converged state, 2 runs (6 atoms, 486 k-points, spin-polarised): 94 s (3,888-point k-mesh for the non-self-consistent bands) and 2.6 min (13,122-point k-mesh for the non-self-consistent bands) on 4 vCPUs (Intel Xeon).", "Together these used 18 vCPU-minutes."]}}